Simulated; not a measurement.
{"formula": "Cu2HgSnS4", "space_group": "I-42m", "property": "point defect", "of": {"defect": "F on S's site"}, "method": {"name": "HSE06 supercell at one k-point, with the atoms held where r²SCAN left them after a search in PBEsol, and corrected for its size", "program": "VASP 6.6.1, with our DFT code for the band gap and the permittivities, and pydefect 0.10.1 for the correction", "known_error": "Twenty donors' levels were 0.13 eV from measured ones on average, but the eight deeper than 0.1 eV were 0.3 off and the worst 1.2; those tests had no host whose gap r²SCAN closes."}, "notes": ["A shallow level's depth isn't the hybrid's own, since the model takes its mass and permittivity from the study in r²SCAN.", "The remaining notes are on the crystal's structure and ground state.", "r²SCAN puts Cu's and Ag's filled d levels too high, so such a compound's gap is typically 0.6 to 1.1 eV too narrow, and can close."], "caution": "Some of these results are doubtful; see the notes after them.", "structure": {"cell": {"a": 5.587, "c": 10.934}, "sites": [["Cu", "4d", 0, 0.5, 0.25], ["Hg", "2a", 0, 0, 0], ["Sn", "2b", 0, 0, 0.5], ["S", "8i", 0.2399, 0.2399, 0.3588]], "relaxed_in": "r²SCAN", "starting_structure": "a calculated one from the Materials Project"}, "values": {"host_band_gap_eV": 0.69, "stable_charges": [1, 0], "transition_levels": [{"charges": "+1/0", "above_valence_band_eV": 0.69, "below_conduction_band_eV": 0.0, "kind": "shallow donor"}]}, "ground_state": {"method": "r²SCAN", "program": "our DFT code", "energy_above_hull_meV_per_atom": 6, "magnetic_order": "none"}, "notes_on_the_results": {"notes": ["Charges from +1 to −1 were calculated, in a supercell of 48 atoms whose images lie 10.4 Å apart. There, at one mean-value k-point, away from Γ, VASP relaxed nine defect structures with PBEsol, and then, with r²SCAN, the best at each charge that the defect held. A relaxation stops, often at its first step in the second functional, once it is predicted to gain under 4 meV more in the first or 8 meV in the second, and that gain is counted. One that runs out of steps may have up to 50 meV left. The size correction (after Kumagai and Oba) uses a static permittivity of 18.3 to 18.4 by axis, from our DFT code's perturbation theory with r²SCAN. That functional gives this crystal next to no gap, so the permittivity is a rough one, from a coarse k-mesh that avoids the points of high symmetry.", "VASP then ran HSE06 on two of the defect's structures and on the perfect cell, with the atoms held. Those are the states that were stable in r²SCAN or might become so, and the hybrid hasn't tested any other charge. The valence-band top is the perfect cell's highest level, moved by r²SCAN's step from its k-point to the true top, and the gap of 0.7 eV is HSE06's by our DFT code. Spin–orbit coupling is left out, and may narrow that gap by up to a few tenths of an eV.", "As the Fermi level rises through the gap, the defect's charge goes from +1 to 0. (+1/0) is shallow: no deeper state of its electron was found, and a hydrogen-like model with a calculated band mass of 0.087 free-electron masses binds it by under 0.01 eV. No negative state was found to be stable in the gap (though the crossing (+1/−1) lies only 0.19 eV inside the conduction band).", "Counting from the valence-band top, the study from r²SCAN's energies, in the same gap, has (+1/−1) at 0.68 eV.", "At a charge of +1, it has 1 Sn at 1.98 Å, where S had 2 Cu at 2.31 Å, 1 Sn at 2.44 Å and 1 Hg at 2.57 Å, and lies 0.7 Å off the site.", "A DX centre isn't ruled out, since the search has missed that deep state of charge −1 in other such donors. With so narrow a gap in r²SCAN the bands are far from parabolic, so the band mass is rough, and so is a shallow level's depth. Only the nearest neighbours are listed, so longer bonds may be left out.", "In r²SCAN the crystal's bands meet or nearly do, so its step to the valence-band top is rough."]}, "run_times": {"this_property": ["Our DFT code, r²SCAN single point (8 atoms, 75 k-points): 6 s on 4 vCPUs (AMD EPYC).", "Our DFT code, HSE06 single point with band energies, 2 runs (8 atoms, 5×5×5 k-mesh): 45 s (bands at 1 k-point) and 64 s (bands at 3 k-points) on 16 vCPUs (AMD EPYC).", "Our DFT code, HSE06 single point (8 atoms, 5×5×5 k-mesh): 38 s on 16 vCPUs (AMD EPYC).", "Our DFT code, r²SCAN single point with band energies (8 atoms, 147 k-points, bands at 4 k-points): 13 s on 4 vCPUs (Intel Xeon).", "Our DFT code, r²SCAN DFPT permittivity and Born charges with their ground state (8 atoms, 75 k-points): 9.5 min on 4 vCPUs (AMD EPYC).", "Our DFT code, r²SCAN DFPT Γ-point phonons with their ground state (8 atoms, 75 k-points): 7.8 min on 16 vCPUs (AMD EPYC).", "pydefect, finite-size charge corrections, 11 runs: 2 to 3 s each on 4 vCPUs (AMD EPYC), summing to 25 s.", "Its runs, timed or not, include those on the perfect crystal, and the semilocal search for the defect's structures."]}}